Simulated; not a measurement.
{"material": "amorphous SiO₂/largely crystalline HfO₂ with an oxide layer of 75% Ti and 25% Tb", "family": "dipole layers between amorphous silica and largely crystalline hafnia", "design": {"dopant": "Tb", "codopant": "Ti", "share": 75}, "added_cations_1e14_per_cm2": {"Tb": 1.81, "Ti": 5.44}, "method": "Learned potentials made this structure. NEP89 quenched the two films, and PET-MAD relaxed them, and then, with every mass set to 25 u, melted the middle of the stack at 5000 K, held it at 3200 K for 4.5 ps, cooled it to 1400 K in 9 ps and then to 100 K, and relaxed it. r²SCAN in our DFT code at 500 eV (PAW, Γ point, dipole correction) then relaxed it for up to 12 steps, towards 0.12 eV/Å. Atoms tagged 0 stayed where the potentials put them, and those tagged 2 moved as one body. The undoped stacks' and crystalline oxides' values were calculated beforehand in our DFT code, with the same PAW files. A threshold shift is the vacuum step of a blank, which is the same stack with a layer of HfO₂, less this stack's. The learned potential is poor for open 4f shells, so it melted Y in place of Tb, and only the DFT relaxation tells the two apart. There Tb is trivalent, with its 4f electrons held in the core, so their levels are left out of the gap.", "check_against_measurements": "This method missed its check: for six elements, differences between mean shifts were 0.32 V off, where 0.25 was allowed and predicting no change gives 0.44. That supports a large change's direction, and not its size. The other quantities are unchecked. No measured shift was compared for Tb. Measured with Ti alone, in other stacks: about +0.25 V for 1 nm of its oxide (Maeng et al., Applied Physics Letters 96, 082905, 2010).", "limits": "There is no silicon channel, gate metal or fixed charge, and the layer was put at the interface by hand. The potentials have no explicit long-range electrostatics. PET-MAD's energies favour large dipoles more than r²SCAN's do, so it probably exaggerates differences between layers. The slab's free faces can set its gap. The melt's height is fixed by an assumed volume for each oxide, which the added thickness mostly repeats.", "note": "This is one small glass. Its step scatters from glass to glass by 0.6 to 1.2 V, depending on the layer, so only the mean of many is a prediction. A state's shares are as our DFT code divides it among the atoms, and another division would give other shares.", "caution": "Some of these results are doubtful; see the notes after them.", "zero_of_the_shifts": "The blank only adds HfO₂ to HfO₂, which should shift nothing, yet its vacuum step lies 0.26 ± 0.05 V from that of the stack with no layer, for an unknown cause. So the zero of these shifts is unsure by about that much, and those from the blank were mostly more negative than the measured ones. This layer's mean shift is negative from the blank and positive from the stack with no layer, so the calculation doesn't show which way it moves a threshold.", "threshold_shift_of_all_cells_V": {"mean": -0.127, "standard_error": 0.06, "cells": 128, "mean_from_the_stack_with_no_layer": 0.138}, "r2SCAN": {"vacuum_step_hafnia_less_silica_eV": -1.352, "slab_gap_eV": 3.28, "highest_filled_state_shares": {"Si": 0.02, "O": 0.94, "Hf": 0.02, "Tb": 0.02, "Ti": 0.01}, "lowest_empty_state_shares": {"Si": 0.01, "O": 0.2, "Hf": 0.0, "Tb": 0.0, "Ti": 0.78}, "threshold_shift_V": -0.79, "largest_force_left_eV_per_angstrom": 0.071, "dopants": {"Tb": {"effective_coordination_number": 5.34, "oxygen_bond_angstrom": 2.307, "share_of_its_oxygens_on_Si": 0.6, "share_of_its_oxygens_on_Hf": 0.3}, "Ti": {"effective_coordination_number": 4.11, "oxygen_bond_angstrom": 1.851, "share_of_its_oxygens_on_Si": 0.64, "share_of_its_oxygens_on_Hf": 0.23}}, "Si_O_Si_bridges": 38, "oxygens_on_one_Si": 20, "O_O_bonds": 0}, "structure_from_the_learned_potentials": {"cell_angstrom": [10.5, 10.5, 29.0], "elements": "Si Si O O O Si O Si Si O O Si O O Si O O O O O O Si O O Si Si Si Si O O O Si O O O O Si O Si O O O O O Si O O O Si O O Si O Si O O Si O O O Si O Si O O O O O Si O Si O Hf O Hf O O O O O O O O O Hf Hf Hf Hf O O O O O O O Hf Hf Hf O O O O O Hf Hf O O O O Hf O Hf O O O Hf O Hf Hf O Hf O O Hf O O O O Hf Hf Hf O Hf O O O O O Hf O Hf O O O O Tb O O O O O O Ti O O O Ti Ti Tb O Ti O Ti Ti O O O", "tags": "11010011101110000100101101000010011000100000001101111100010111110011101111111111112121212122211211222122222122221212212212121221212111212111122211111111111111111111111", "positions_angstrom": [[7.901, 4.969, 13.013], [5.832, 7.594, 9.568], [6.332, 1.3, 5.217], [2.92, 3.829, 12.924], [5.314, 8.679, 8.424], [4.929, 1.329, 6.07], [7.506, 9.161, 15.364], [7.712, 3.237, 10.42], [3.473, 5.744, 15.515], [9.841, 3.925, 6.944], [6.417, 2.247, 10.21], [0.125, 10.133, 11.776], [9.1, 2.472, 10.816], [1.359, 10.039, 5.463], [8.41, 9.022, 7.411], [3.289, 8.158, 5.644], [5.456, 6.79, 6.44], [7.318, 4.245, 11.658], [3.045, 9.826, 7.656], [9.927, 9.384, 6.982], [4.542, 6.725, 10.056], [8.284, 3.799, 7.405], [5.286, 0.987, 12.184], [0.512, 0.705, 10.596], [10.483, 0.13, 6.108], [9.079, 2.742, 14.819], [7.74, 1.018, 5.991], [6.879, 6.454, 7.134], [4.402, 2.863, 6.15], [0.426, 1.409, 6.978], [2.165, 10.382, 16.552], [3.821, 6.833, 6.423], [3.861, 0.31, 5.38], [6.014, 1.99, 16.204], [10.284, 9.925, 15.718], [8.003, 7.577, 6.806], [0.567, 2.962, 7.37], [3.082, 6.84, 7.901], [0.172, 2.286, 10.416], [7.867, 2.301, 6.978], [8.279, 9.181, 9.003], [9.19, 0.723, 5.237], [6.716, 6.516, 8.754], [3.444, 5.372, 5.796], [4.472, 10.071, 8.43], [1.948, 3.514, 6.796], [4.705, 4.719, 15.599], [4.45, 0.261, 9.901], [2.856, 9.693, 6.026], [3.159, 6.5, 16.908], [9.327, 7.322, 10.683], [3.524, 5.79, 9.154], [6.758, 8.221, 10.774], [0.69, 9.986, 17.024], [8.104, 3.951, 8.997], [0.556, 2.949, 8.988], [3.469, 4.04, 6.746], [1.902, 8.921, 14.414], [7.447, 10.14, 6.773], [9.033, 9.762, 11.472], [4.998, 1.592, 10.706], [9.504, 7.929, 13.552], [2.68, 3.714, 11.318], [0.394, 0.364, 13.224], [3.98, 4.497, 8.251], [5.157, 0.792, 7.604], [1.174, 3.109, 11.371], [1.046, 8.777, 11.806], [4.544, 0.019, 13.234], [7.414, 4.981, 6.71], [8.377, 8.611, 10.513], [1.531, 6.497, 12.71], [7.48, 4.659, 19.707], [9.263, 0.547, 19.813], [7.573, 9.911, 19.696], [3.12, 0.699, 13.594], [9.378, 7.235, 16.417], [3.958, 3.203, 18.124], [7.378, 3.402, 18.148], [5.529, 10.312, 14.513], [5.538, 5.682, 19.39], [7.61, 8.538, 18.26], [2.315, 9.56, 23.775], [5.795, 3.207, 20.135], [2.313, 2.876, 22.249], [2.386, 1.808, 17.736], [5.813, 8.125, 22.255], [9.266, 7.141, 18.479], [4.063, 6.721, 21.769], [5.87, 0.499, 19.765], [9.315, 9.556, 23.78], [7.563, 9.243, 21.962], [2.313, 1.5, 23.722], [9.233, 3.218, 20.048], [0.283, 0.778, 17.907], [4.065, 0.21, 23.347], [2.275, 7.279, 18.461], [9.233, 2.17, 18.282], [2.314, 6.75, 23.724], [0.564, 9.243, 21.959], [0.566, 6.722, 21.768], [7.602, 5.97, 18.077], [0.563, 3.993, 21.956], [5.814, 2.876, 22.249], [7.565, 0.209, 23.348], [2.311, 4.308, 23.776], [7.562, 6.723, 21.769], [2.291, 3.286, 20.24], [4.062, 1.472, 21.765], [7.564, 5.46, 23.348], [0.566, 1.471, 21.764], [9.314, 2.876, 22.249], [2.233, 0.549, 19.494], [5.815, 4.304, 23.778], [5.867, 8.523, 20.15], [4.063, 5.46, 23.35], [7.565, 1.472, 21.765], [5.908, 7.382, 18.307], [0.564, 5.459, 23.347], [9.314, 6.746, 23.722], [0.527, 10.081, 19.966], [4.064, 3.994, 21.961], [9.271, 5.636, 19.906], [9.314, 8.126, 22.253], [2.246, 8.59, 20.161], [4.067, 9.246, 21.958], [9.314, 1.496, 23.718], [9.225, 2.902, 16.401], [2.315, 8.126, 22.252], [4.057, 9.944, 19.646], [0.565, 0.21, 23.345], [2.545, 5.718, 19.662], [4.008, 4.325, 19.785], [0.698, 3.196, 18.259], [5.813, 9.554, 23.783], [4.093, 8.437, 18.323], [9.314, 4.306, 23.776], [4.166, 0.715, 17.993], [5.784, 1.947, 18.28], [7.589, 0.744, 17.786], [0.64, 4.591, 19.673], [5.815, 1.494, 23.716], [7.564, 3.994, 21.959], [5.811, 6.745, 23.724], [3.739, 6.872, 14.317], [5.804, 7.894, 14.362], [3.822, 2.713, 10.709], [2.046, 4.95, 15.246], [5.92, 7.02, 16.333], [0.559, 6.172, 18.301], [0.627, 8.785, 18.118], [4.248, 8.958, 12.775], [1.664, 0.256, 14.546], [10.468, 3.054, 14.063], [9.4, 5.429, 12.666], [2.034, 2.127, 15.599], [6.962, 0.604, 15.613], [1.748, 3.48, 14.328], [6.732, 4.917, 16.044], [6.961, 6.065, 13.776], [9.171, 8.49, 15.223], [7.982, 3.884, 14.297], [10.3, 6.974, 12.252], [2.546, 7.946, 13.104], [8.271, 1.324, 14.597], [9.418, 8.502, 20.122], [2.663, 5.068, 10.353]]}, "structure_after_r2SCAN": {"cell_angstrom": [10.5, 10.5, 29.0], "elements": "Si Si O O O Si O Si Si O O Si O O Si O O O O O O Si O O Si Si Si Si O O O Si O O O O Si O Si O O O O O Si O O O Si O O Si O Si O O Si O O O Si O Si O O O O O Si O Si O Hf O Hf O O O O O O O O O Hf Hf Hf Hf O O O O O O O Hf Hf Hf O O O O O Hf Hf O O O O Hf O Hf O O O Hf O Hf Hf O Hf O O Hf O O O O Hf Hf Hf O Hf O O O O O Hf O Hf O O O O Tb O O O O O O Ti O O O Ti Ti Tb O Ti O Ti Ti O O O", "tags": "11010011101110000100101101000010011000100000001101111100010111110011101111111111112121212122211211222122222122221212212212121221212111212111122211111111111111111111111", "positions_angstrom": [[7.74, 5.004, 12.854], [5.804, 7.576, 9.557], [6.332, 1.3, 5.217], [2.903, 3.89, 12.848], [5.314, 8.679, 8.424], [4.929, 1.329, 6.07], [7.284, 9.199, 15.099], [7.659, 3.218, 10.375], [3.233, 5.762, 15.298], [9.841, 3.925, 6.944], [6.39, 2.204, 10.145], [0.011, 10.152, 11.679], [9.055, 2.499, 10.826], [1.359, 10.039, 5.463], [8.41, 9.022, 7.411], [3.289, 8.158, 5.644], [5.456, 6.79, 6.44], [7.164, 4.276, 11.513], [3.045, 9.826, 7.656], [9.927, 9.384, 6.982], [4.525, 6.697, 10.053], [8.284, 3.799, 7.405], [5.212, 1.038, 12.154], [0.414, 0.702, 10.492], [10.483, 0.13, 6.108], [8.844, 2.747, 14.598], [7.74, 1.018, 5.991], [6.879, 6.454, 7.134], [4.402, 2.863, 6.15], [0.426, 1.409, 6.978], [1.879, 10.437, 16.37], [3.821, 6.833, 6.423], [3.861, 0.31, 5.38], [5.79, 2.078, 15.946], [10.026, 9.927, 15.484], [8.003, 7.577, 6.806], [0.567, 2.962, 7.37], [3.082, 6.84, 7.901], [0.121, 2.298, 10.4], [7.867, 2.301, 6.978], [8.279, 9.181, 9.003], [9.19, 0.723, 5.237], [6.716, 6.516, 8.754], [3.444, 5.372, 5.796], [4.472, 10.071, 8.43], [1.948, 3.514, 6.796], [4.452, 4.73, 15.394], [4.408, 0.256, 9.893], [2.856, 9.693, 6.026], [2.905, 6.485, 16.712], [9.268, 7.313, 10.566], [3.501, 5.786, 9.139], [6.707, 8.209, 10.775], [0.394, 10.029, 16.802], [8.104, 3.951, 8.997], [0.556, 2.949, 8.988], [3.469, 4.04, 6.746], [1.764, 8.974, 14.263], [7.447, 10.14, 6.773], [8.924, 9.77, 11.438], [4.958, 1.604, 10.657], [9.376, 7.921, 13.366], [2.649, 3.721, 11.26], [0.231, 0.417, 13.103], [3.98, 4.497, 8.251], [5.157, 0.792, 7.604], [1.147, 3.077, 11.383], [0.948, 8.814, 11.692], [4.351, 0.076, 13.115], [7.414, 4.981, 6.71], [8.312, 8.599, 10.491], [1.431, 6.504, 12.537], [7.164, 4.7, 19.465], [8.934, 0.59, 19.562], [7.253, 9.939, 19.43], [2.924, 0.786, 13.386], [9.062, 7.214, 16.178], [3.654, 3.265, 17.858], [7.072, 3.449, 17.902], [5.23, 10.325, 14.453], [5.211, 5.723, 19.135], [7.288, 8.569, 17.994], [1.988, 9.609, 23.5], [5.471, 3.247, 19.867], [1.986, 2.925, 21.974], [2.085, 1.886, 17.528], [5.486, 8.174, 21.98], [8.95, 7.174, 18.228], [3.736, 6.77, 21.494], [5.568, 0.548, 19.494], [8.988, 9.605, 23.504], [7.236, 9.292, 21.687], [1.986, 1.548, 23.446], [8.904, 3.264, 19.802], [-0.041, 0.816, 17.664], [3.738, 0.259, 23.071], [1.964, 7.314, 18.212], [8.924, 2.212, 18.049], [1.987, 6.799, 23.449], [0.237, 9.292, 21.684], [0.239, 6.771, 21.493], [7.284, 6.012, 17.857], [0.236, 4.042, 21.681], [5.486, 2.925, 21.974], [7.238, 0.258, 23.072], [1.984, 4.357, 23.501], [7.235, 6.772, 21.493], [1.979, 3.313, 19.955], [3.735, 1.521, 21.49], [7.237, 5.508, 23.073], [0.239, 1.52, 21.488], [8.987, 2.924, 21.974], [1.918, 0.584, 19.245], [5.488, 4.353, 23.503], [5.542, 8.573, 19.88], [3.736, 5.509, 23.075], [7.238, 1.52, 21.49], [5.586, 7.414, 18.04], [0.237, 5.508, 23.072], [8.987, 6.795, 23.447], [0.204, 10.136, 19.714], [3.737, 4.043, 21.686], [8.961, 5.681, 19.66], [8.987, 8.174, 21.978], [1.929, 8.629, 19.897], [3.74, 9.295, 21.683], [8.987, 1.544, 23.443], [8.924, 2.92, 16.179], [1.988, 8.175, 21.977], [3.75, 9.988, 19.378], [0.238, 0.259, 23.07], [2.222, 5.766, 19.426], [3.689, 4.377, 19.525], [0.367, 3.246, 18.015], [5.486, 9.603, 23.508], [3.775, 8.488, 18.062], [8.987, 4.355, 23.501], [3.862, 0.778, 17.744], [5.47, 2.002, 18.015], [7.281, 0.763, 17.52], [0.324, 4.647, 19.416], [5.488, 1.543, 23.441], [7.237, 4.043, 21.684], [5.484, 6.794, 23.449], [3.528, 6.907, 14.132], [5.602, 7.922, 14.125], [3.782, 2.726, 10.63], [1.786, 4.99, 15.012], [5.655, 7.038, 16.09], [0.251, 6.214, 18.053], [0.313, 8.816, 17.873], [4.065, 9.033, 12.588], [1.51, 0.306, 14.394], [10.247, 3.056, 13.879], [9.266, 5.401, 12.542], [1.81, 2.182, 15.408], [6.73, 0.655, 15.428], [1.548, 3.507, 14.097], [6.498, 4.908, 15.84], [6.805, 6.115, 13.574], [8.923, 8.495, 14.999], [7.76, 3.902, 14.1], [10.193, 6.916, 12.124], [2.384, 8.012, 12.923], [8.027, 1.338, 14.356], [9.095, 8.547, 19.856], [2.588, 5.066, 10.291]]}, "notes_on_the_results": {"known_limit": "Where our DFT code holds a lanthanide's 4f shell in the core, it uses pslibrary's PAW files with an added f projector. That projector was set by agreement with VASP, so a repeat in VASP isn't wholly independent. "}, "run_times": ["melt and quench of 2 cells with the learned potential PET-MAD, 64 runs (167 atoms): 2,082 to 5,155 s each on 4 vCPUs (AMD EPYC, Intel Xeon).", "r²SCAN relaxation in our DFT code, 128 runs (167 atoms): 120 to 1,335 s each on 16 vCPUs (AMD EPYC, Intel Xeon).", "HSE06 single point in our DFT code, 4 runs (167 atoms): 457 to 1,070 s each on 16 vCPUs (AMD EPYC, Intel Xeon)."]}